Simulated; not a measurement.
{"formula": "C20H6F8N6O6", "space_group": "P-1", "property": "effective masses", "method": {"name": "r²SCAN+rVV10 without spin–orbit coupling or phonons, as the bare bands' conductivity masses, averaged over each edge's carriers at 300 K", "program": "The DFT code and BoltzTraP2 26.3.1"}, "notes": ["A carrier's mass is the harmonic mean over directions.", "The distance to the next band is the least at one k-point, among the states within 0.1 eV of the edge.", "A density-of-states mass gives the effective density of states at 300 K, and can lie under the conductivity mass where a band isn't parabolic.", "Values are capped at 50 mₑ. A heavier mass is only rough, and the interpolation's noise can make it far too light.", "Coordinates of k are in the reciprocal axes of the conventional cell.", "The remaining notes are on the crystal's structure and ground state.", "In a crystal of molecules, the gap in r²SCAN+rVV10 was typically 35 to 45% narrower than by G₀W₀ in our tests."], "structure": {"cell": {"a": 7.022, "b": 8.297, "c": 9.289, "alpha": 89.7, "beta": 103.02, "gamma": 112.37}, "sites": [["C", "2i", 0.0297, 0.1472, 0.2878], ["C", "2i", 0.0217, 0.1994, 0.852], ["C", "2i", 0.0795, 0.2672, 0.4068], ["C", "2i", 0.175, 0.0788, 0.2669], ["C", "2i", 0.2212, 0.4638, 0.9647], ["C", "2i", 0.2366, 0.3953, 0.7388], ["C", "2i", 0.2743, 0.3176, 0.5091], ["C", "2i", 0.3706, 0.1315, 0.3673], ["C", "2i", 0.4195, 0.2496, 0.4884], ["C", "2i", 0.4206, 0.7508, 0.076], ["H", "2i", 0.3344, 0.8145, 1.0008], ["H", "2i", 0.4683, 0.8121, 0.1882], ["H", "2i", 0.4434, 0.2457, 0.9634], ["O", "2i", 0.1278, 0.9621, 0.1465], ["O", "2i", 0.2802, 0.5726, 0.0838], ["O", "2i", 0.3312, 0.4423, 0.6253], ["N", "2i", 0.08, 0.3032, 0.9742], ["N", "2i", 0.0921, 0.2348, 0.7296], ["N", "2i", 0.3055, 0.5185, 0.8493], ["F", "2i", 0.06, 0.6677, 0.5745], ["F", "2i", 0.1619, 0.9092, 0.8043], ["F", "2i", 0.3914, 0.7006, 0.4162], ["F", "2i", 0.5115, 0.0668, 0.3496]], "relaxed_in": "r²SCAN+rVV10", "starting_structure": "a measured one from the Crystallography Open Database"}, "values": {"electron_mass_mₑ": 7.1, "electron_masses_by_direction_mₑ": {"at 10° from [011]": 4.8, "at 5° from [01−1]": 8.2, "at 10° from the normal to the bc plane": 11}, "electron_density_of_states_mass_mₑ": 6.9, "effective_density_of_conduction_states_at_300_K_per_cm3": 4.5e+20, "conduction_bottom_at": "zone-boundary point k = (0.5, −0.5, 0)", "distance_to_the_next_conduction_band_eV": 0.01, "hole_mass_mₑ": "over 50", "hole_masses_by_direction_mₑ": {"along [1−10]": 32, "at 11° from [110]": "over 50", "normal to the ab plane": "over 50"}, "hole_density_of_states_mass_mₑ": 17, "effective_density_of_valence_states_at_300_K_per_cm3": 1.7e+21, "valence_top_at": "zone-boundary point k = (0.5, −0.5, 0)", "distance_to_the_next_valence_band_eV": 0.03}, "ground_state": {"method": "r²SCAN+rVV10", "program": "dft", "energy_above_hull_meV_per_atom": 334, "magnetic_order": "none"}, "notes_on_the_results": {"notes": ["Holes, whose edge lies at the zone-boundary point k = (0.5, −0.5, 0): 32.1 mₑ along [1−10], 57 at 11° from [110] and 120 normal to the ab plane, with a harmonic mean of 53. Their density-of-states mass, with all bands and valleys, is 16.6 mₑ. At the edge's own wavevector, the next band lies 0.06 eV lower. Among the states within 0.1 eV of the edge, that vertical distance falls to about 0.03 eV.", "The remaining notes are on the crystal's structure and ground state.", "Its volume ends 6% smaller than in the measured structure from which it began. The calculation leaves out thermal and zero-point expansion."], "on_the_method": {"known_error": "We have no test on crystals of molecules or on bands as narrow as its electrons' and holes', whose masses depend strongly on the functional, and whose real carriers often hop as small polarons."}}, "run_times": {"this_property": ["r²SCAN+rVV10 single point with band energies, 5 runs (46 atoms, 24 k-points): from 19 s (bands at 62 k-points) to 71 s (bands at 320 k-points) on 16 vCPUs (Intel Xeon), summing to 4.0 min.", "BoltzTraP2, band interpolation and Boltzmann transport (46 atoms, 9 bands, 425 irreducible k-points): 6 s on 4 vCPUs (AMD EPYC).", "Together these used 64 vCPU-minutes."]}}